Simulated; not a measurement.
{"formula": "MgPd3P", "space_group": "P2_1/c", "property": "plasma frequency and Fermi velocity", "method": {"name": "r²SCAN", "program": "The DFT code and BoltzTraP2 26.3.1", "known_error": "In our tests on 28 metals, its plasma frequencies missed the measured ones by 13% in the median and were mostly too high, most of all in the magnets Fe and FeSn, at 1.7 and 2.6 times the measured."}, "notes": ["BoltzTraP2 interpolated the bands from 3772 irreducible k-points. The sums over the Fermi surface are at 300 K, without spin–orbit coupling. The plasma frequency is Drude's, unscreened. All electrons are taken to have one mean free path λ, which isn't calculated. Correlations that make electrons heavier are left out."], "values": {"plasma_frequency_eV": 2.74, "rms_fermi_velocity_1e5_m_per_s": 3.2, "resistivity_times_mean_free_path_1e-16_ohm_m2": 22.5, "lowest_plasma_frequency_eV": 2.26, "highest_plasma_frequency_eV": 3.19, "resistivity_times_mean_free_path_along_best_axis_1e-16_ohm_m2": 17.0, "resistivity_times_mean_free_path_along_worst_axis_1e-16_ohm_m2": 33.3}, "structure": {"cell": {"a": 7.514, "b": 5.226, "c": 9.238, "beta": 119.79}, "sites": [["Mg", "4e", 0.1802, 0.2333, 0.0777], ["Pd", "4e", 0.0266, 0.5107, 0.2717], ["Pd", "4e", 0.3448, 0.7243, 0.2321], ["Pd", "4e", 0.3878, 0.2158, 0.4103], ["P", "4e", 0.2591, 0.6892, 0.9553]], "relaxed_in": "r²SCAN", "starting_structure": "a calculated one from the Alexandria database"}, "ground_state": {"method": "r²SCAN", "program": "dft", "energy_above_hull_meV_per_atom": 64, "magnetic_order": "none"}, "notes_on_the_results": {"notes": ["The plasma frequency is 3.19 eV along b, 2.68 at 7° from the normal to the bc plane and 2.26 at 7° from c, with a root mean square of 2.74. On their own k-mesh, these sums have 0.44 states per eV and atom at the Fermi level.", "The resistivity times λ is 17.0 × 10⁻¹⁶ Ω m² along b, 22.6 at 12° from the normal to the bc plane and 33.3 at 12° from c, with a harmonic mean of 22.5."]}, "run_times": {"this_property": ["r²SCAN single point with band energies, 16 runs (20 atoms, 150 k-points): from 33 s (bands at 72 k-points) to 2.0 min (bands at 629 k-points) on 16 vCPUs, summing to 17 min.", "BoltzTraP2, band interpolation and Boltzmann transport, 4 runs (20 atoms, 9 bands): from 3 s (72 irreducible k-points) to 9 s (1,372 irreducible k-points) on 4 vCPUs (Intel Xeon), summing to 19 s.", "BoltzTraP2, band interpolation and Boltzmann transport (20 atoms, 8 bands, 3,772 irreducible k-points): 31 s on 32 vCPUs (AMD EPYC).", "Together these used 4.8 vCPU-hours."]}}